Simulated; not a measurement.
{"property": "hyperfine couplings of a paramagnetic defect, as ESR and ENDOR would see them", "host": "diamond", "formula": "C", "defect": "Zn on a site of C", "symbol": "Zn_C", "charge": -1, "spin_S": "1/2", "method": "Every coupling is calculated by DFT, and not measured, in the plane-wave PAW program VASP 6.6.1 (a patched build), with the tensors as in Szász, Hornos, Marsman and Gali (Phys. Rev. B 88, 075202). Each is under its method's name: the screened hybrid HSE06; DD-PBE0, an unscreened hybrid with a share of 1/ε∞ = 0.173 of exact exchange (with ε∞ from r²SCAN in our DFT code); the meta-GGA r²SCAN; or the GGA PBEsol. With less exact exchange a trapped carrier tends to spread further. The cell has 216 sites, on r²SCAN's lattice from our DFT code, with the Γ point alone, a cutoff of 400 eV and the PAW files C and Zn_GW. The starting structure and the spin came from an earlier search over sites, shapes and spins, in r²SCAN and HSE06 in our DFT code. HSE06 relaxed it at that spin, aiming at forces under 0.05 eV/Å. Each method was then made self-consistent at that one structure and spin, from HSE06's orbitals. The contact term includes VASP's perturbative term for the core's polarisation at C, which VASP finds with a GGA's potential in every method. It leaves out the frozen core's polarisation at Zn. The calculation is scalar-relativistic, with no spin–orbit coupling, and so has no g shift and no orbital term. It has no vibrations either. Nuclear spins, moments and abundances are from EasySpin's table, after Stone (IAEA INDC(NDS)-0658 and 0650). For Zn the quadrupole moment is from Stone's later table (INDC(NDS)-0833).", "lab_check": "For nuclei other than transition-metal guests' own, the method passed its check against 73 measured couplings of 45 centres: HSE06's median error in a coupling's size was 7%, with 65 within 30%. DD-PBE0's was 7%, r²SCAN's 10% and PBEsol's 19%. HSE06's median error in 16 measured quadrupole couplings' sizes was 8%, and 58 of 71 centres had the point group of their source's model. Signs weren't checked, and many of the measured values were read from abstracts or from others' tables. Another 8 measured centres have no finished calculation.", "known_error": "In tests in HSE06 on a few centres, the largest coupling of the atom with the most spin changed by up to 7% in a cell twice as large (5 centres, in SiC, AlN, Si₃N₄ and HfO₂), by up to 3% with a higher cutoff and finer grids (9 centres), and by under 1% when relaxed further (10). In the first two of those tests, weaker couplings changed by up to 11% and 6%. All of those were at the Γ point. For five more centres in smaller cells of InGaZnO₄, In₂O₃ and ZnO, three of them at a mean-value point, the higher cutoff and finer grids changed none by over 4%. In narrower gaps the spin reaches further, and the errors are larger: for Se⁺ in Si, in PBEsol, 512 sites on a mesh changed the nearest Si's coupling by about 20%, and a weaker one by over a factor of two. Each PAW file was tested on a few small radicals or free ions, against all-electron X2C in PySCF in the same functional, with the coupling's operator by our own code. Each isotope below has VASP's error in a for the worst test with s-like spin, and for the worst with pure p or d spin, whose a comes from polarisation alone, where there was such a test. Those errors are percentages of the all-electron HSE06 value, and a positive one lies on the side away from zero. With p or d spin, much of r²SCAN's and PBEsol's difference from HSE06 in a is this error in the core's treatment, so b and the atoms' spins compare the functionals more fairly. The field gradients weren't tested in that way. Quadrupole couplings of B, Zn, Ga, Ge and In may be somewhat off. Searching 47 defects again, with three times the random moves, found a state that was over 0.1 eV lower at 5 of their 154 stable charges (3%), all in oxides.", "definitions": "Couplings are for H = S·A·I, with the state's whole spin S, and include the sign of the isotope's magnetic moment. The isotropic part a is the contact term. The axial part b is half of the dipolar principal value of largest size, so an axial tensor has a + 2b along its axis and a − b across it. At g = 2, 28.0 MHz splits a line by 1 mT. Vzz is the electric field gradient's principal value of largest size, and η is |Vxx − Vyy|/|Vzz|. In the methods other than HSE06, b and Vzz are from the principal values whose axes lie nearest to HSE06's. An atom's spin is the net spin, in electrons, of all the space that is nearer to it than to any other atom, so a vacancy's is shared among its neighbours. The parts by angular momentum are those within its PAW sphere, which misses much of a diffuse orbital and can take in some of a neighbour's. Places are in Å from the defect's middle. They and the axes are in the Cartesian frame of the primitive cell below. A small v is a vacancy.", "notes": ["In PBEsol the spin has clearly less symmetry than the point group given, so the values there are means over unlike nuclei or directions.", "The a of Zn is rough here, as it leaves out the core's polarisation. VASP's term for that is 107% of it in PBEsol."], "structure_in_HSE06": {"in_words": "One Zn lies on a 4-fold site of C, with 4 C at 1.78 to 1.85 Å.", "atoms_as_element_x_y_z_spin": ["Zn 0.00 0.00 0.00 0.13", "C 1.00 -1.09 -1.00 0.05", "C -1.10 0.99 -0.99 0.05", "C 0.99 0.99 1.10 0.05", "C -1.07 -1.06 1.07 0.43"]}, "spin_on_all_atoms_by_element": {"HSE06": {"C": 0.86, "Zn": 0.13}, "DD-PBE0": {"C": 0.86, "Zn": 0.14}, "r²SCAN": {"C": 0.87, "Zn": 0.14}, "PBEsol": {"C": 0.86, "Zn": 0.14}}, "isotopes": {"⁶⁷Zn": {"I": "5/2", "γ/2π_MHz/T": 2.669, "Q_barn": 0.122, "natural_abundance_percent": 4.1, "tests_on_radicals": {"with s-like spin": {"all_electron_a_in_HSE06_MHz": 577, "VASP's_error_percent": {"HSE06": -2, "r²SCAN": -1, "PBEsol": 0}}, "VASP's_error_in_b_in_HSE06_percent": 3}}, "¹³C": {"I": "1/2", "γ/2π_MHz/T": 10.708, "natural_abundance_percent": 1.07, "tests_on_radicals": {"with s-like spin": {"all_electron_a_in_HSE06_MHz": 288, "VASP's_error_percent": {"HSE06": 1, "r²SCAN": 9, "PBEsol": 5}}, "with pure p spin": {"all_electron_a_in_HSE06_MHz": 83.2, "VASP's_error_percent": {"HSE06": 5, "r²SCAN": 40, "PBEsol": 19}}, "VASP's_error_in_b_in_HSE06_percent": 3}}}, "about_the_shells": "No symmetry was imposed on the runs. The approximate point group has those of the crystal's operations that keep the nearby atoms within 0.07 Å (0.2 Å in a flexible network, if its bonds match), and the main spins and their couplings within 15%, in HSE06 or on a mesh if one was run. Spins and tensors are averaged over it, since the supercell and its k-point often have less symmetry than the defect. Where they split like nuclei by more than that, the group found is too low. A shell is the nuclei of one element that lie about as far from the defect's middle and whose principal values match within about 5% of the largest, by symmetry or by chance. Its values are their mean, and its place, neighbours and axis are those of one of them. Only the defect's own atoms, those with the most spin and the most strongly coupled are given, and none that lies nearly as close to the defect's image in the next cell. The values are for one frozen structure, whose spin can be gathered on fewer atoms than ESR finds. A real centre that hops or tunnels between like distortions shows their average, and one on another of the host's sites may differ.", "approximate_point_group": "C3v", "shells": [{"nucleus": "⁶⁷Zn", "count": 1, "role": "the defect's own", "place_Å": "0.00 0.00 0.00", "from_the_nearest_atom_with_the_most_spin_Å": 1.85, "neighbours": "4 C at 1.78 to 1.85 Å", "spin_on_each_atom": {"HSE06": 0.134, "DD-PBE0": 0.137, "r²SCAN": 0.135, "PBEsol": 0.141}, "spin_in_its_sphere_in_HSE06": {"s": -0.006, "p": 0.113, "d": 0.071}, "isotropic_a_MHz": {"HSE06": -36.4, "DD-PBE0": -29.2, "r²SCAN": -29.6, "PBEsol": -2.52}, "axial_b_MHz": {"HSE06": 27.9, "DD-PBE0": 27.7, "r²SCAN": 27.1, "PBEsol": 26.0}, "principal_values_in_HSE06_MHz": [-64.3, -64.3, 19.3], "axis_of_b_in_HSE06": "0.58 0.58 -0.58", "quadrupole_coupling_eQVzz/h_MHz": {"HSE06": 71.0, "DD-PBE0": 70.0, "r²SCAN": 68.8, "PBEsol": 64.8}, "η_in_HSE06": 0.0}, {"nucleus": "¹³C", "count": 1, "role": "the one with the most spin in HSE06", "place_Å": "-1.07 -1.06 1.07", "neighbours": "3 C at 1.49 Å and 1 Zn at 1.85 Å", "spin_on_each_atom": {"HSE06": 0.433, "DD-PBE0": 0.414, "r²SCAN": 0.405, "PBEsol": 0.35}, "spin_in_its_sphere_in_HSE06": {"s": 0.022, "p": 0.288}, "isotropic_a_MHz": {"HSE06": 89.6, "DD-PBE0": 79.7, "r²SCAN": 102, "PBEsol": 53.5}, "core's_part_of_a_in_HSE06_MHz": -62.8, "axial_b_MHz": {"HSE06": 53.0, "DD-PBE0": 50.9, "r²SCAN": 51.4, "PBEsol": 42.9}, "principal_values_in_HSE06_MHz": [196, 36.6, 36.6], "axis_of_b_in_HSE06": "-0.58 -0.58 0.58"}, {"nucleus": "¹³C", "count": 3, "place_Å": "-0.92 -2.72 2.73", "from_the_nearest_atom_with_the_most_spin_Å": 2.35, "neighbours": "4 C at 1.53 to 1.55 Å", "spin_on_each_atom": {"HSE06": 0.036, "DD-PBE0": 0.035, "r²SCAN": 0.036, "PBEsol": 0.033}, "spin_in_its_sphere_in_HSE06": {"s": 0.005, "p": 0.024}, "isotropic_a_MHz": {"HSE06": 29.0, "DD-PBE0": 27.8, "r²SCAN": 31.1, "PBEsol": 24.3}, "core's_part_of_a_in_HSE06_MHz": -4.59, "axial_b_MHz": {"HSE06": 4.79, "DD-PBE0": 4.7, "r²SCAN": 4.9, "PBEsol": 4.35}, "principal_values_in_HSE06_MHz": [38.6, 24.4, 24.1], "axis_of_b_in_HSE06": "0.50 0.61 -0.61"}, {"nucleus": "¹³C", "count": 3, "place_Å": "1.00 -1.09 -1.00", "from_the_nearest_atom_with_the_most_spin_Å": 2.93, "neighbours": "3 C at 1.49 to 1.51 Å and 1 Zn at 1.78 Å", "spin_on_each_atom": {"HSE06": 0.047, "DD-PBE0": 0.047, "r²SCAN": 0.047, "PBEsol": 0.049}, "spin_in_its_sphere_in_HSE06": {"s": 0.002, "p": 0.031}, "isotropic_a_MHz": {"HSE06": 6.11, "DD-PBE0": 5.02, "r²SCAN": 6.35, "PBEsol": 2.88}, "core's_part_of_a_in_HSE06_MHz": -6.73, "axial_b_MHz": {"HSE06": 6.25, "DD-PBE0": 6.3, "r²SCAN": 6.52, "PBEsol": 6.24}, "principal_values_in_HSE06_MHz": [18.6, -0.4, 0.13], "axis_of_b_in_HSE06": "0.67 -0.30 -0.67"}, {"nucleus": "¹³C", "count": 3, "place_Å": "-0.04 -1.83 1.83", "from_the_nearest_atom_with_the_most_spin_Å": 1.49, "neighbours": "4 C at 1.49 to 1.56 Å", "spin_on_each_atom": {"HSE06": 0.002, "DD-PBE0": 0.003, "r²SCAN": 0.0, "PBEsol": 0.008}, "spin_in_its_sphere_in_HSE06": {"s": -0.002, "p": -0.006}, "isotropic_a_MHz": {"HSE06": -16.3, "DD-PBE0": -14.7, "r²SCAN": -15.2, "PBEsol": -10.4}, "core's_part_of_a_in_HSE06_MHz": 0.99, "axial_b_MHz": {"HSE06": 1.47, "DD-PBE0": 1.5, "r²SCAN": 1.56, "PBEsol": 1.57}, "principal_values_in_HSE06_MHz": [-18.5, -17.0, -13.3], "axis_of_b_in_HSE06": "0.01 0.71 -0.71"}, {"nucleus": "¹³C", "count": 3, "place_Å": "-0.93 2.66 -2.66", "from_the_nearest_atom_with_the_most_spin_Å": 5.28, "neighbours": "4 C at 1.53 to 1.55 Å", "spin_on_each_atom": {"HSE06": 0.008, "DD-PBE0": 0.009, "r²SCAN": 0.009, "PBEsol": 0.01}, "spin_in_its_sphere_in_HSE06": {"s": 0.001, "p": 0.005}, "isotropic_a_MHz": {"HSE06": 6.9, "DD-PBE0": 7.0, "r²SCAN": 7.91, "PBEsol": 7.16}, "core's_part_of_a_in_HSE06_MHz": -1.0, "axial_b_MHz": {"HSE06": 1.21, "DD-PBE0": 1.25, "r²SCAN": 1.35, "PBEsol": 1.35}, "principal_values_in_HSE06_MHz": [9.31, 5.76, 5.63], "axis_of_b_in_HSE06": "0.37 -0.66 0.66"}, {"nucleus": "¹³C", "count": 3, "place_Å": "1.78 -0.06 -1.77", "from_the_nearest_atom_with_the_most_spin_Å": 4.15, "neighbours": "4 C at 1.51 to 1.56 Å", "spin_on_each_atom": {"HSE06": 0.013, "DD-PBE0": 0.014, "r²SCAN": 0.014, "PBEsol": 0.016}, "spin_in_its_sphere_in_HSE06": {"s": 0.001, "p": 0.007}, "isotropic_a_MHz": {"HSE06": 3.83, "DD-PBE0": 3.86, "r²SCAN": 4.45, "PBEsol": 3.7}, "core's_part_of_a_in_HSE06_MHz": -1.42, "axial_b_MHz": {"HSE06": 1.85, "DD-PBE0": 1.92, "r²SCAN": 2.05, "PBEsol": 2.07}, "principal_values_in_HSE06_MHz": [7.54, 2.17, 1.79], "axis_of_b_in_HSE06": "-0.63 -0.44 0.63"}, {"nucleus": "¹³C", "count": 3, "place_Å": "-3.61 -0.03 3.61", "from_the_nearest_atom_with_the_most_spin_Å": 3.73, "neighbours": "4 C at 1.53 to 1.54 Å", "spin_on_each_atom": {"HSE06": 0.007, "DD-PBE0": 0.007, "r²SCAN": 0.007, "PBEsol": 0.007}, "spin_in_its_sphere_in_HSE06": {"s": 0.001, "p": 0.004}, "isotropic_a_MHz": {"HSE06": 4.78, "DD-PBE0": 4.65, "r²SCAN": 5.23, "PBEsol": 4.2}, "core's_part_of_a_in_HSE06_MHz": -0.8, "axial_b_MHz": {"HSE06": 1.13, "DD-PBE0": 1.12, "r²SCAN": 1.2, "PBEsol": 1.08}, "principal_values_in_HSE06_MHz": [7.05, 3.72, 3.58], "axis_of_b_in_HSE06": "-0.66 0.35 0.66"}], "agreement_between_methods": {"about": "Each is against HSE06. The overlap is 1 − Σ|s − s′|/Σ(|s| + |s′|) over all atoms, and is 1 where their spins are the same. The counts and the mean are over the shells above that have a principal value of 5 MHz or more in HSE06, and the mean is of the changes' sizes, in the principal value whose axis lies nearest to that of HSE06's largest.", "DD-PBE0": {"overlap_of_the_atoms'_spins": 0.98, "shells_with_the_same_sign_of_a": "8 of 8", "same_strongest_shell": true, "mean_change_in_the_largest_principal_value_percent": 5}, "r²SCAN": {"overlap_of_the_atoms'_spins": 0.97, "shells_with_the_same_sign_of_a": "8 of 8", "same_strongest_shell": true, "mean_change_in_the_largest_principal_value_percent": 9}, "PBEsol": {"overlap_of_the_atoms'_spins": 0.91, "shells_with_the_same_sign_of_a": "8 of 8", "same_strongest_shell": true, "mean_change_in_the_largest_principal_value_percent": 21}}, "host_crystal": {"space_group": "Fd-3m", "primitive_cell_Å": ["0.0000 1.7799 -1.7799", "-1.7799 -1.7799 0.0000", "0.0000 1.7799 1.7799"], "supercell_matrix": [[-3, 0, 3], [-3, 0, -3], [-3, -6, -3]], "nearest_image_Å": 10.7}, "run_times": ["a rough start in PBEsol or PBEsol+U, an HSE06 relaxation, and the couplings in HSE06 and then in the three other methods, in VASP (216 atoms): 3,142 s on 16 vCPUs (AMD EPYC)."]}